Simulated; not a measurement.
{"material": "amorphous SiO₂/largely crystalline HfO₂ with an oxide layer of 75% Tb and 25% Pr", "family": "dipole layers between amorphous silica and largely crystalline hafnia", "design": {"dopant": "Pr", "codopant": "Tb", "share": 75}, "added_cations_1e14_per_cm2": {"Pr": 1.81, "Tb": 5.44}, "method": "Learned potentials made this structure. NEP89 quenched the two films, and PET-MAD relaxed them, and then, with every mass set to 25 u, melted the middle of the stack at 5000 K, held it at 3200 K for 4.5 ps, cooled it to 1400 K in 9 ps and then to 100 K, and relaxed it. r²SCAN in our DFT code at 500 eV (PAW, Γ point, dipole correction) then relaxed it for up to 12 steps, towards 0.12 eV/Å. Atoms tagged 0 stayed where the potentials put them, and those tagged 2 moved as one body. The undoped stacks' and crystalline oxides' values were calculated beforehand in our DFT code, with the same PAW files. A threshold shift is the vacuum step of a blank, which is the same stack with a layer of HfO₂, less this stack's. The learned potential is poor for open 4f shells, so it melted La in place of Pr, and only the DFT relaxation tells the two apart. There Pr is trivalent, with its 4f electrons held in the core, so their levels are left out of the gap. The learned potential is poor for open 4f shells, so it melted Y in place of Tb, and only the DFT relaxation tells the two apart. There Tb is trivalent, with its 4f electrons held in the core, so their levels are left out of the gap.", "check_against_measurements": "This method missed its check: for six elements, differences between mean shifts were 0.32 V off, where 0.25 was allowed and predicting no change gives 0.44. That supports a large change's direction, and not its size. The other quantities are unchecked. No measured shift was compared for Pr. No measured shift was compared for Tb.", "limits": "There is no silicon channel, gate metal or fixed charge, and the layer was put at the interface by hand. The potentials have no explicit long-range electrostatics. PET-MAD's energies favour large dipoles more than r²SCAN's do, so it probably exaggerates differences between layers. The slab's free faces can set its gap. The melt's height is fixed by an assumed volume for each oxide, which the added thickness mostly repeats.", "note": "This is one small glass. Its step scatters from glass to glass by 0.6 to 1.2 V, depending on the layer, so only the mean of many is a prediction. A state's shares are as our DFT code divides it among the atoms, and another division would give other shares.", "caution": "Some of these results are doubtful; see the notes after them.", "zero_of_the_shifts": "The blank only adds HfO₂ to HfO₂, which should shift nothing, yet its vacuum step lies 0.26 ± 0.05 V from that of the stack with no layer, for an unknown cause. So the zero of these shifts is unsure by about that much, and those from the blank were mostly more negative than the measured ones.", "threshold_shift_of_all_cells_V": {"mean": -0.464, "standard_error": 0.074, "cells": 128, "mean_from_the_stack_with_no_layer": -0.199}, "r2SCAN": {"vacuum_step_hafnia_less_silica_eV": -0.79, "slab_gap_eV": 4.162, "highest_filled_state_shares": {"Si": 0.0, "O": 0.94, "Hf": 0.03, "Tb": 0.03, "Pr": 0.0}, "lowest_empty_state_shares": {"Si": 0.0, "O": 0.4, "Hf": 0.59, "Tb": 0.0, "Pr": 0.0}, "threshold_shift_V": -0.993, "largest_force_left_eV_per_angstrom": 2.121, "dopants": {"Pr": {"effective_coordination_number": 5.49, "oxygen_bond_angstrom": 2.441, "share_of_its_oxygens_on_Si": 0.86, "share_of_its_oxygens_on_Hf": 0.21}, "Tb": {"effective_coordination_number": 5.16, "oxygen_bond_angstrom": 2.243, "share_of_its_oxygens_on_Si": 0.41, "share_of_its_oxygens_on_Hf": 0.7}}, "Si_O_Si_bridges": 38, "oxygens_on_one_Si": 20, "O_O_bonds": 0}, "structure_from_the_learned_potentials": {"cell_angstrom": [10.5, 10.5, 30.0], "elements": "Si Si Si O O Si O Si O O O O O Si O Si O Si O O O Si O O Si O O O O O Si Si Si O Si Si O Si O O O O Si O Si O O O O O Si Si O O O Si Si O O O Si O O Si O O O O O O O O O O Hf O Hf Hf Hf O O Hf O O O O O O Hf Hf O Hf Hf O O Hf Hf O O Hf Hf Hf O O O Hf O Hf O Hf Hf O O O O O Hf O O Hf O O O O O O O O O O Hf O O O O O Hf O O Hf O O O Hf O O Tb Tb Pr Tb O O O Pr O Tb O O Tb O O O O Tb", "tags": "01111111100001010101110111110010001100111110011111000000000100001001011121112222112112211221212212122121211122121112112211112121121122212122222111111111111111111111", "positions_angstrom": [[6.223, 4.49, 6.835], [5.848, 4.279, 9.87], [8.279, 2.562, 10.711], [0.691, 3.134, 12.0], [8.19, 0.21, 14.142], [1.073, 4.705, 11.537], [1.054, 4.692, 9.872], [10.365, 8.427, 16.69], [0.016, 5.716, 12.148], [4.187, 0.811, 6.185], [7.568, 8.087, 6.286], [6.368, 3.982, 8.363], [7.666, 4.291, 6.087], [4.253, 9.55, 11.518], [9.73, 7.758, 7.768], [3.8, 3.731, 11.899], [4.166, 2.169, 8.379], [1.556, 1.724, 11.991], [9.373, 4.705, 8.022], [6.822, 3.326, 10.789], [6.28, 0.655, 18.905], [5.243, 3.123, 16.879], [4.89, 8.663, 6.64], [4.872, 8.596, 20.357], [8.081, 9.884, 15.549], [6.085, 5.811, 10.298], [8.12, 0.199, 16.901], [7.165, 10.441, 11.162], [3.679, 10.112, 8.478], [10.27, 10.38, 7.495], [7.474, 0.142, 9.578], [9.988, 9.17, 8.509], [6.169, 7.696, 7.095], [6.127, 0.39, 8.66], [6.328, 7.429, 10.298], [5.715, 8.533, 16.633], [9.416, 6.224, 5.738], [9.2, 7.764, 6.233], [9.331, 3.68, 10.26], [2.631, 4.86, 12.035], [3.097, 2.25, 12.075], [6.292, 3.285, 15.659], [1.266, 9.663, 10.666], [8.571, 9.499, 9.186], [10.389, 3.931, 9.034], [5.098, 8.307, 10.888], [8.336, 1.516, 9.502], [7.63, 7.537, 11.265], [10.48, 9.234, 11.534], [1.365, 0.817, 10.638], [9.216, 4.729, 6.392], [3.746, 9.859, 6.858], [6.428, 7.874, 8.719], [5.076, 3.48, 6.23], [2.205, 9.547, 6.318], [0.645, 10.102, 6.162], [0.906, 2.618, 6.492], [0.977, 9.071, 9.129], [0.717, 1.18, 5.69], [4.368, 3.882, 10.355], [3.995, 2.358, 6.759], [5.842, 6.102, 6.797], [2.51, 2.918, 6.367], [4.596, 0.791, 9.141], [4.529, 0.54, 10.72], [0.59, 2.769, 8.112], [10.373, 3.712, 5.816], [2.694, 9.16, 11.271], [10.183, 8.895, 5.467], [6.697, 9.019, 15.449], [8.413, 2.191, 12.266], [0.577, 2.4, 15.892], [9.768, 4.593, 22.711], [9.331, 8.802, 15.481], [2.114, 2.604, 17.068], [8.004, 0.681, 20.812], [1.02, 0.458, 23.004], [6.268, 8.366, 24.101], [2.764, 3.12, 24.103], [6.268, 9.84, 22.712], [4.325, 0.721, 20.632], [9.752, 2.15, 20.38], [6.268, 1.868, 22.518], [1.089, 0.732, 20.835], [6.398, 8.7, 18.138], [4.516, 1.823, 24.476], [1.018, 1.828, 24.476], [2.174, 1.181, 18.558], [6.235, 2.073, 20.369], [9.768, 3.122, 24.103], [2.77, 9.843, 22.718], [9.746, 7.312, 20.362], [6.265, 3.118, 24.103], [9.931, 6.04, 18.827], [1.018, 7.076, 24.477], [9.771, 8.371, 24.105], [4.643, 9.938, 18.959], [2.768, 1.87, 22.518], [2.885, 6.219, 18.724], [4.518, 0.456, 23.003], [4.516, 5.704, 22.997], [6.369, 5.393, 15.752], [6.271, 7.116, 22.514], [4.595, 3.296, 20.62], [8.014, 1.823, 24.474], [8.044, 10.089, 18.896], [4.554, 6.016, 20.871], [2.706, 2.132, 20.43], [8.019, 7.073, 24.47], [1.017, 5.709, 23.0], [6.366, 7.243, 20.402], [1.014, 4.27, 24.53], [9.759, 0.722, 18.943], [1.005, 6.028, 20.86], [0.571, 7.005, 16.344], [4.517, 4.264, 24.524], [1.028, 4.754, 19.214], [4.349, 9.381, 16.897], [9.774, 1.872, 22.52], [2.769, 8.368, 24.103], [8.024, 8.492, 20.232], [1.173, 9.387, 16.9], [5.938, 3.182, 18.414], [6.187, 5.939, 18.906], [8.016, 4.266, 24.526], [7.923, 3.166, 20.425], [9.77, 9.843, 22.716], [8.036, 5.325, 16.766], [9.958, 3.477, 18.727], [6.267, 4.59, 22.711], [0.932, 10.055, 18.967], [8.059, 5.998, 20.861], [4.52, 7.071, 24.47], [2.767, 7.12, 22.516], [9.779, 7.122, 22.517], [7.001, 6.011, 14.071], [8.017, 5.705, 22.999], [9.665, 8.685, 18.182], [2.765, 4.592, 22.715], [8.018, 0.454, 23.003], [4.52, 9.513, 24.528], [8.017, 9.515, 24.529], [1.02, 9.518, 24.533], [4.485, 4.813, 19.173], [2.786, 9.041, 18.847], [0.741, 8.63, 20.376], [8.57, 9.198, 12.275], [2.777, 7.557, 20.465], [8.317, 5.155, 12.508], [10.112, 4.867, 16.118], [1.476, 4.526, 17.147], [4.77, 10.003, 12.962], [5.136, 7.066, 16.276], [5.915, 1.464, 12.977], [9.358, 4.11, 14.291], [8.073, 4.739, 18.92], [4.61, 4.648, 16.969], [4.03, 2.102, 16.596], [2.771, 7.651, 17.025], [5.031, 3.626, 12.914], [0.998, 3.296, 20.702], [0.997, 0.939, 13.252], [2.804, 3.561, 18.929], [9.867, 2.002, 14.094]]}, "structure_after_r2SCAN": {"cell_angstrom": [10.5, 10.5, 30.0], "elements": "Si Si Si O O Si O Si O O O O O Si O Si O Si O O O Si O O Si O O O O O Si Si Si O Si Si O Si O O O O Si O Si O O O O O Si Si O O O Si Si O O O Si O O Si O O O O O O O O O O Hf O Hf Hf Hf O O Hf O O O O O O Hf Hf O Hf Hf O O Hf Hf O O Hf Hf Hf O O O Hf O Hf O Hf Hf O O O O O Hf O O Hf O O O O O O O O O O Hf O O O O O Hf O O Hf O O O Hf O O Tb Tb Pr Tb O O O Pr O Tb O O Tb O O O O Tb", "tags": "01111111100001010101110111110010001100111110011111000000000100001001011121112222112112211221212212122121211122121112112211112121121122212122222111111111111111111111", "positions_angstrom": [[6.223, 4.49, 6.835], [5.884, 4.285, 9.872], [8.283, 2.509, 10.627], [0.886, 3.179, 11.821], [7.765, 0.097, 13.884], [1.148, 4.768, 11.435], [1.052, 4.782, 9.774], [9.841, 8.119, 16.126], [0.117, 5.784, 12.067], [4.187, 0.811, 6.185], [7.568, 8.087, 6.286], [6.368, 3.982, 8.363], [7.666, 4.291, 6.087], [4.23, 9.507, 11.503], [9.73, 7.758, 7.768], [3.867, 3.904, 11.982], [4.166, 2.169, 8.379], [1.754, 1.799, 11.967], [9.373, 4.705, 8.022], [6.91, 3.419, 10.831], [5.705, 0.089, 18.485], [4.795, 2.556, 16.423], [4.89, 8.663, 6.64], [4.333, 8.005, 19.851], [7.545, 9.636, 15.186], [6.07, 5.818, 10.27], [7.55, -0.153, 16.577], [7.078, 10.333, 11.078], [3.679, 10.112, 8.478], [10.27, 10.38, 7.495], [7.457, 0.12, 9.544], [9.988, 9.17, 8.509], [6.169, 7.696, 7.095], [6.127, 0.39, 8.66], [6.326, 7.424, 10.278], [5.243, 8.003, 16.09], [9.416, 6.224, 5.738], [9.2, 7.764, 6.233], [9.369, 3.638, 10.276], [2.686, 5.013, 11.959], [3.293, 2.373, 12.141], [5.765, 2.578, 15.116], [1.296, 9.701, 10.654], [8.571, 9.499, 9.186], [10.389, 3.931, 9.034], [5.084, 8.249, 10.898], [8.27, 1.523, 9.385], [7.671, 7.468, 11.182], [10.496, 9.383, 11.538], [1.539, 0.836, 10.651], [9.216, 4.729, 6.392], [3.746, 9.859, 6.858], [6.428, 7.874, 8.719], [5.076, 3.48, 6.23], [2.205, 9.547, 6.318], [0.645, 10.102, 6.162], [0.906, 2.618, 6.492], [0.977, 9.071, 9.129], [0.717, 1.18, 5.69], [4.454, 3.854, 10.446], [3.995, 2.358, 6.759], [5.842, 6.102, 6.797], [2.51, 2.918, 6.367], [4.596, 0.791, 9.141], [4.504, 0.503, 10.714], [0.59, 2.769, 8.112], [10.373, 3.712, 5.816], [2.685, 9.089, 11.232], [10.183, 8.895, 5.467], [6.222, 8.728, 15.001], [8.388, 1.871, 12.069], [0.0, 1.629, 15.893], [9.183, 3.943, 22.278], [8.858, 8.632, 14.908], [1.695, 2.107, 16.689], [7.42, 0.047, 20.399], [0.434, -0.192, 22.57], [5.683, 7.716, 23.667], [2.179, 2.47, 23.67], [5.683, 9.19, 22.278], [3.754, 0.116, 20.2], [9.159, 1.55, 19.996], [5.682, 1.218, 22.085], [0.551, 0.098, 20.409], [5.875, 8.173, 17.607], [3.931, 1.173, 24.043], [0.433, 1.178, 24.043], [1.656, 0.67, 18.159], [5.631, 1.458, 19.958], [9.182, 2.472, 23.67], [2.184, 9.193, 22.284], [9.159, 6.665, 19.938], [5.68, 2.469, 23.669], [9.311, 5.482, 18.303], [0.433, 6.426, 24.043], [9.186, 7.721, 23.672], [4.112, 9.348, 18.455], [2.183, 1.22, 22.084], [2.414, 5.726, 18.2], [3.932, -0.194, 22.569], [3.93, 5.055, 22.563], [5.826, 4.907, 14.952], [5.686, 6.467, 22.081], [4.026, 2.714, 20.133], [7.428, 1.174, 24.041], [7.477, 9.525, 18.474], [3.961, 5.407, 20.438], [2.148, 1.552, 20.015], [7.434, 6.424, 24.036], [0.432, 5.06, 22.567], [5.793, 6.651, 19.999], [0.429, 3.62, 24.096], [9.195, 0.158, 18.573], [0.408, 5.415, 20.404], [-0.038, 6.668, 15.747], [3.931, 3.615, 24.091], [0.379, 4.123, 18.806], [3.824, 8.766, 16.39], [9.189, 1.223, 22.086], [2.183, 7.719, 23.67], [7.477, 7.848, 19.725], [0.689, 8.975, 16.402], [5.462, 2.648, 17.965], [5.584, 5.43, 18.47], [7.431, 3.616, 24.092], [7.329, 2.552, 20.084], [9.185, 9.193, 22.283], [7.254, 4.5, 16.33], [9.325, 2.902, 18.41], [5.682, 3.94, 22.278], [0.386, 9.537, 18.493], [7.474, 5.372, 20.432], [3.934, 6.422, 24.036], [2.181, 6.47, 22.083], [9.193, 6.472, 22.084], [7.275, 5.975, 13.954], [7.431, 5.055, 22.565], [9.073, 8.257, 17.559], [2.18, 3.943, 22.281], [7.432, -0.195, 22.57], [3.935, 8.863, 24.094], [7.431, 8.865, 24.095], [0.435, 8.869, 24.1], [3.917, 4.28, 18.688], [2.23, 8.516, 18.378], [0.117, 8.004, 19.806], [8.535, 9.15, 12.202], [2.21, 6.994, 19.998], [8.428, 5.249, 12.242], [9.448, 4.682, 15.848], [0.827, 4.014, 16.752], [4.664, 9.941, 12.964], [4.74, 6.545, 15.552], [5.809, 1.354, 12.934], [9.282, 3.79, 13.914], [7.39, 4.084, 18.486], [4.112, 4.056, 16.449], [3.598, 1.492, 16.282], [2.218, 7.168, 16.505], [4.989, 4.019, 13.124], [0.425, 2.675, 20.311], [1.255, 1.071, 13.278], [2.197, 3.06, 18.536], [9.783, 1.699, 13.886]]}, "notes_on_the_results": {"known_limit": "Where our DFT code holds a lanthanide's 4f shell in the core, it uses pslibrary's PAW files with an added f projector. That projector was set by agreement with VASP, so a repeat in VASP isn't wholly independent. "}, "run_times": ["melt and quench of 2 cells with the learned potential PET-MAD, 64 runs (164 atoms): 2,642 to 5,636 s each on 4 vCPUs (AMD EPYC, Intel Xeon).", "r²SCAN relaxation in our DFT code, 128 runs (164 atoms): 145 to 1,518 s each on 16 vCPUs (AMD EPYC, Intel Xeon).", "HSE06 single point in our DFT code, 4 runs (164 atoms): 459 to 726 s each on 16 vCPUs (AMD EPYC)."]}